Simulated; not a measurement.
{"material": "amorphous Zn₃₅Si₃₀W₂₀Sn₁₅ oxide", "nominal_atomic_percent": {"O": 64.91, "Si": 10.53, "Sn": 5.26, "W": 7.02, "Zn": 12.28}, "how_its_cells_were_made": "The learned potential PET-MAD-S 1.6 cooled 6 melts of about 99 atoms (starting temperature 3500 to 4300 K) at 77 to 95 K/ps, with its pressure corrected to DFT's, to 45% of their starting temperature, and then to 300 K in a few ps. VASP, in r²SCAN+rVV10 without spin, then relaxed each glass's atoms and volume at 0 K. Springs kept the hot anions from pairing. So fast a quench leaves more disorder than a real glass has, and the composition may really crystallise or unmix.", "cells": 6, "density": {"method": "The volume that VASP's r²SCAN+rVV10 gave after the learned potential's quench.", "known_error": "It was 4% from the measured density (root mean square) in 45 oxide glasses and dense films.", "g_per_cm3": 4.82}, "thermal_conductivity": {"method": "Calculated by the harmonic theory of Allen and Feldman, in r²SCAN+rVV10 without spin, by our plane-wave PAW DFT code. That relaxed each cell's atoms again at its volume, to 0.003 eV/Å, and found its force constants by perturbation theory, at 500 eV and Γ. They were interpolated to 4×4×4 wavevectors, with the long-ranged forces of the Born charges. A mode's diffusivity sums its couplings to the others by the heat flux, and we gave that sum's delta function a Gaussian's standard deviation of 1.1 to 1.2 meV, which is four spacings of the lower half of the modes. The modes have Bose–Einstein statistics, and the structure is frozen at every temperature. Anharmonicity, the long free paths of sound waves, any electrons' heat and a film's interfaces are left out.", "known_error": "It usually reads low, and it failed its check on films. For about 55 bulk oxide glasses at room temperature, it gave a median 0.8 of the measured value, and 0.65 to 1.1 for eight in ten. About a quarter of those were measured as diffusivities, which we multiplied by our own heat capacities. For 19 oxide and nitride films the median was 0.8 too, but that range was 0.5 to 1.6, and it predicted the changes between one laboratory's films no better than assuming none. In–Zn and In–Ga–Zn oxides read 0.45 to 0.75, and no oxide of Hf or Zr could be checked. Other temperatures are nearly unchecked, and the cold values can be much lower still, as Si₃N₄'s was at 100 K.", "numerical_tests": "In tests on three to fourteen oxide cells each, other k-points, a higher cutoff or HSE06 moved the value at 300 K by under 2%. Twice the atoms moved Al₂O₃'s by 2%, and SiO₂'s by −1 ± 8%. VASP's force constants, with our own sum, agreed within 3% in two cells.", "cautions": ["Some of these results are doubtful; see the notes after them."], "at_300_k_w_per_m_k": 0.539, "its_standard_error_over_the_cells": 0.009, "by_cell_at_300_k_w_per_m_k": {"1": 0.53, "2": 0.559, "3": 0.572, "4": 0.539, "5": 0.526, "6": 0.509}, "thermal_diffusivity_at_300_k_mm2_per_s": 0.258, "by_temperature_w_per_m_k": {"100 K": 0.33, "150 K": 0.417, "200 K": 0.472, "250 K": 0.511, "300 K": 0.539, "400 K": 0.578, "500 K": 0.602, "600 K": 0.617}, "notes_on_the_results": {"cautions": ["In cell 2, some interpolated modes away from Γ are imaginary, and are left out."]}}, "minimum_thermal_conductivity": {"method": "Cahill and Pohl's formula, for comparison, with the speeds of sound from Voigt's averages of VASP's r²SCAN+rVV10 elastic constants. For those a learned potential proposed how the ions follow a strain.", "known_error": "For about 75 oxides and nitrides, the value at 300 K was a median 1.0 times the measured one, and 0.7 to 1.6 for eight in ten. Such cells' Young's moduli average about a fifth under the measured ones, so the speeds are probably a tenth low.", "longitudinal_and_transverse_speeds_km_per_s": [4.1, 2.28], "at_300_k_w_per_m_k": 0.77, "at_high_temperature_w_per_m_k": 0.83}, "thermodynamics": {"method": "Our harmonic sums over the same r²SCAN+rVV10 modes of our DFT code, at constant volume.", "known_error": "They weren't checked against measurements. They leave out anharmonicity, expansion, the glass transition and the configurational entropy.", "heat_capacity_j_per_g_k": {"100 K": 0.196, "150 K": 0.279, "200 K": 0.343, "250 K": 0.394, "300 K": 0.433, "400 K": 0.489, "500 K": 0.525, "600 K": 0.548}, "vibrational_entropy_at_300_k_j_per_k_and_mole_of_atoms": 19.9, "zero_point_energy_mev_per_atom": 79.1}, "vibrations": {"method": "Our sums over the same harmonic r²SCAN+rVV10 modes and Allen–Feldman diffusivities of our DFT code, with the cells pooled. A participation ratio is 1 where all atoms share a mode's energy equally.", "known_error": "They weren't checked against measurements. In four cells of various glasses, VASP's wavenumbers agreed within about 5 cm⁻¹ (root mean square). So small a cell describes the lowest band poorly, and overstates a localised mode's participation ratio.", "columns": ["per cent of the modes", "their mean diffusivity in mm²/s", "per cent of the conductivity at 300 K", "their mean participation ratio at Γ", "per cent of the infrared intensity at Γ, by the Born charges of every cell"], "by_wavenumber_per_cm": {"0 to 100": [11.7, 0.465, 29.8, 0.25, 0.7], "100 to 200": [17.6, 0.338, 31.4, 0.35, 3.9], "200 to 300": [14.8, 0.242, 17.6, 0.37, 5.9], "300 to 400": [12.6, 0.17, 9.5, 0.31, 6.7], "400 to 500": [9.9, 0.124, 4.7, 0.23, 6.8], "500 to 600": [7.1, 0.089, 2.0, 0.15, 7.6], "600 to 700": [4.8, 0.093, 1.2, 0.11, 9.5], "700 to 800": [3.9, 0.102, 0.8, 0.1, 11.0], "800 to 900": [6.0, 0.146, 1.4, 0.13, 20.0], "900 to 1000": [6.0, 0.157, 1.2, 0.13, 13.4], "1000 to 1100": [4.0, 0.114, 0.4, 0.08, 9.2], "1100 to 1200": [1.4, 0.09, 0.1, 0.05, 4.8], "1200 to 1300": [0.1, 0.041, 0.0, 0.03, 0.4]}}, "dielectric_response": {"method": "Perturbation theory in r²SCAN+rVV10 by our DFT code, on a shifted 2×2×2 mesh, with the ions' part from the harmonic modes at Γ. One soft mode can dominate that part in a cell, so these are medians over every cell.", "known_error": "These weren't themselves checked against measurements. In 356 oxide cells both constants were a median 2% above those of a method in VASP, whose static constant erred by about 25% against measured oxides. That one was 1.6 to 1.8 times too high for five of nine films with much La or Zr, and only 0.4 to 0.6 of the four highest measured constants, those of Nb₂O₅, SrTa₂O₆, LaLuO₃ and a bismuth borate.", "electronic_dielectric_constant": 3.2, "static_dielectric_constant": 8.73, "mean_born_charges_e": {"O": -1.78, "Si": 3.34, "Sn": 3.99, "W": 4.62, "Zn": 2.21}}, "run_times": ["r²SCAN+rVV10 relaxation, perturbation theory with a field and Allen–Feldman sums in our DFT code, 6 runs (97 to 102 atoms): 559 to 689 s each on 16 vCPUs (AMD EPYC)."]}